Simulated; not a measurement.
{"guest": "N", "face": "NiAl(100)", "about": "N on the face and between the atoms under it. That bears on whether it gathers at the face of a growing film of NiAl, or is buried in it. The face was cut from the crystal with a = 2.88 Å, with Al outermost.", "coverage": "1 N atom in the cell, or 1.5 on each nm²", "method": "Plane-wave PAW DFT in VASP 6.6.1, with its usual datasets at 450 eV. rev-vdW-DF2 made the structures, from the proposals of the learned potential PET-MAD. RPBE, BEEF-vdW and r²SCAN+rVV10 are single points on those, with all lengths scaled to each one's own lattice. The face is an ideal one, in a small cell with no other defect, and energies are electronic unless they say otherwise. The slab is Al40Ni32, 11.5 Å thick with its lowest 24 atoms held, in a cell of 0.66 nm² by 25 Å. Its k-mesh is 3×3 for structures and 4×4 shifted for energies, which are extrapolated from a Gaussian smearing of 0.2 eV, and have a dipole correction. The slab's runs have no spin, and each state was tested for a magnet from one start in rev-vdW-DF2. Against rev-vdW-DF2's, lengths are +1.3% in RPBE, +0.7% in BEEF-vdW, -0.7% in r²SCAN+rVV10. A depth is measured from the surface that a ball of radius 4 Å traces as it rolls over the film's nuclei. An atom is on the face where that is negative, shallow down to 2.15 Å, and deep from there to 4.3 Å.", "search": "PET-MAD relaxed 59 starts of the atom, on the face and under it, and found 9 minima that leave the other atoms on their sites. DFT relaxed the lowest few of each zone, and also started in up to three shallow holes where PET-MAD has no minimum. A zone's state is the lowest that ended there. Any structure in which whole planes of the film had slid was set aside, even if lower, since these values are for the unfaulted film. PET-MAD then tried 22 bands between near minima, and 48 pushes of the atom. A top is the highest saddle that DFT converged on the lowest route that was found between two states, and was followed down on both sides. A route may begin at any site on the face whose depth is less than −0.8 Å, since moves along the face are taken to be easier. A lower state or route may exist, and a hop this near the face needn't have the bulk's barrier. Last, as a test, each buried state with a film atom over 0.6 Å off its clean site was shaken at random, by about 0.08 Å an atom, and relaxed again. One such shake can miss an unstable state.", "known_errors": ["Our check against measurements, mostly quoted ones, had only lone atoms in pure metals, with no halogen and only two on a lattice site. It added the interstitials' zero-point energies. For the deepest H's energy against the enthalpy of solution in the bulk, in 14 cases (H), rev-vdW-DF2 was off by a mean 0.11 eV (24% of their mean size), and by 21% in the changes between them, which met our mark. The first figure is 42% in RPBE, 52% in BEEF-vdW and 23% in r²SCAN+rVV10. For the face's state against the deepest, beside the enthalpy of segregation, in 15 cases (C, S, Si and H), rev-vdW-DF2 was off by a mean 0.29 eV (23% of their mean size), and by 56% in the changes between them, which missed our mark. The first figure is 25% in RPBE, 25% in BEEF-vdW and 30% in r²SCAN+rVV10. Those on a lattice site were off by 0.70 eV (50%) and 0.75 eV (79%), against measurements that we had marked beforehand as weak.", "For the barriers against measured ones, most of which are of diffusion in the bulk and were set beside the inner hop's, in 15 cases (C, H, N and O), rev-vdW-DF2 was off by a mean 0.24 eV (18% of their mean size), and by 34% in the changes between them, which missed our mark. The first figure is 17% in RPBE, 19% in BEEF-vdW and 19% in r²SCAN+rVV10.", "In random samples, the differences between a case's states and tops moved by a mean 0.01 eV (1% of their mean size) and at most 0.10 eV, in 174 cases, with two more k-points each way in rev-vdW-DF2. Lone atoms' formation energies then moved by a mean 0.01 eV (1% of their mean size) and at most 0.14 eV, in 171 cases. The Bader charges' grid wasn't tested.", "Our DFT code, a second code with its own datasets, differed on the energies between states and tops by a mean 0.02 eV (1% of their mean size) and at most 0.14 eV, in 122 cases, and in r²SCAN+rVV10 by a mean 0.02 eV (1% of their mean size) and at most 0.15 eV, in 122 cases. It didn't repeat the formation energies.", "On lattice sites, a larger slab moved those differences in rev-vdW-DF2 by a mean 0.11 eV (13% of their mean size) and at most 0.53 eV, in 18 cases, and the formation energies by a mean 0.09 eV (5% of their mean size) and at most 0.59 eV, in 20 cases.", "Between the atoms, a larger slab moved those differences in rev-vdW-DF2 by a mean 0.08 eV (4% of their mean size) and at most 0.37 eV, in 9 cases, and the formation energies by a mean 0.05 eV (4% of their mean size) and at most 0.20 eV, in 9 cases.", "With three times the starts, on the same potential, 1 of 119 states and 1 of 15 tops were new or over 0.05 eV lower."], "states": {"on the face": {"formation_energy_eV": {"from": "NH3 less 3/2 H2, in the gas", "rev-vdW-DF2": -0.57, "RPBE": -0.1, "BEEF-vdW": -0.4, "r²SCAN+rVV10": -0.61, "range": "0.51 eV, 121% of their mean size", "signs": "agree"}, "in_rev-vdW-DF2": {"depth_Å": -1.07, "height_over_the_clean_face's_outermost_atoms_Å": 0.56, "nearest_neighbours_Å": {"Al": [2.01, 2.01, 2.01, 2.01], "Ni": [2.2]}, "bader_charge_e": -2.25, "largest_move_of_a_film_atom_Å": 0.27, "strain_energy_of_the_film_without_its_guests_on_the_structures_mesh_eV": 0.16, "wavenumbers_cm-1": "372 394 407", "it_and_its_neighbours_Å": "N 0.00 0.00 0.56; Al -1.93 0.00 -0.02; Al 1.93 0.00 -0.02; Al 0.00 1.93 -0.02; Al 0.00 -1.93 -0.02; Ni 0.00 0.00 -1.64"}}, "shallow": {"formation_energy_eV": {"from": "NH3 less 3/2 H2, in the gas", "rev-vdW-DF2": 1.38, "RPBE": 1.98, "BEEF-vdW": 1.73, "r²SCAN+rVV10": 1.81, "range": "0.60 eV, 35% of their mean size", "signs": "agree"}, "energy_over_that_on_the_face_eV": {"rev-vdW-DF2": 1.95, "RPBE": 2.08, "BEEF-vdW": 2.13, "r²SCAN+rVV10": 2.42, "range": "0.47 eV, 22% of their mean size", "signs": "agree"}, "in_rev-vdW-DF2": {"depth_Å": 1.21, "height_over_the_clean_face's_outermost_atoms_Å": -1.6, "nearest_neighbours_Å": {"Al": [1.91, 1.91, 2.03, 2.03], "Ni": [1.98, 1.98]}, "bader_charge_e": -2.19, "largest_move_of_a_film_atom_Å": 0.6, "strain_energy_of_the_film_without_its_guests_on_the_structures_mesh_eV": 0.71, "wavenumbers_cm-1": "494 523 531", "it_and_its_neighbours_Å": "N 0.00 0.00 -1.60; Al -1.00 1.00 -2.89; Al 1.00 -1.00 -2.89; Ni 1.32 1.32 -0.95; Ni -1.32 -1.32 -0.95; Al 0.96 -0.96 -0.09; Al -0.96 0.96 -0.09"}}, "deep": {"formation_energy_eV": {"from": "NH3 less 3/2 H2, in the gas", "rev-vdW-DF2": 2.02, "RPBE": 2.61, "BEEF-vdW": 2.4, "r²SCAN+rVV10": 2.4, "range": "0.59 eV, 25% of their mean size", "signs": "agree"}, "energy_over_that_on_the_face_eV": {"rev-vdW-DF2": 2.59, "RPBE": 2.71, "BEEF-vdW": 2.8, "r²SCAN+rVV10": 3.01, "range": "0.42 eV, 15% of their mean size", "signs": "agree"}, "in_rev-vdW-DF2": {"depth_Å": 3.76, "height_over_the_clean_face's_outermost_atoms_Å": -4.13, "nearest_neighbours_Å": {"Ni": [1.89, 1.89], "Al": [1.93, 1.93, 2.04, 2.04]}, "bader_charge_e": -2.16, "largest_move_of_a_film_atom_Å": 0.44, "strain_energy_of_the_film_without_its_guests_on_the_structures_mesh_eV": 0.97, "wavenumbers_cm-1": "420 447 660", "it_and_its_neighbours_Å": "N 0.00 0.00 -4.13; Ni -1.33 -1.33 -4.27; Ni 1.33 1.33 -4.27; Al -0.99 0.99 -2.80; Al 0.99 -0.99 -2.80; Al 0.97 -0.98 -5.64; Al -0.98 0.98 -5.64"}}}, "barriers": {"rates": "By transition-state theory for one atom, at kT/h over the highest in free energy of the top and the two states, with no tunnelling or count of equivalent paths. Only that atom vibrates, harmonically and as in rev-vdW-DF2, with modes under 50 cm⁻¹ raised to that. At a top it has the two modes across its own motion.", "°C": [200, 300, 400], "from the face to the shallow state": {"route": "PET-MAD's route has 2 saddles, of which DFT tried the highest 1.", "inward": {"barrier_eV": {"rev-vdW-DF2": 2.18, "RPBE": 2.33, "BEEF-vdW": 2.4, "r²SCAN+rVV10": 2.63, "range": "0.45 eV, 19% of their mean size"}, "rev-vdW-DF2_zero_point_change_to_the_top_eV": -0.01, "rev-vdW-DF2_prefactor_at_300_°C_per_s": "5.6e+12", "log10_rate_constant_per_s": {"rev-vdW-DF2": [-10.4, -6.4, -3.5], "RPBE": [-12.0, -7.7, -4.6], "BEEF-vdW": [-12.8, -8.3, -5.2], "r²SCAN+rVV10": [-15.2, -10.3, -6.9], "range": [4.8, 3.9, 3.4]}}, "outward": {"barrier_eV": {"rev-vdW-DF2": 0.23, "RPBE": 0.25, "BEEF-vdW": 0.27, "r²SCAN+rVV10": 0.21, "range": "0.06 eV, 25% of their mean size"}, "rev-vdW-DF2_zero_point_change_to_the_top_eV": -0.03, "rev-vdW-DF2_prefactor_at_300_°C_per_s": "8.8e+12", "log10_rate_constant_per_s": {"rev-vdW-DF2": [10.8, 11.2, 11.5], "RPBE": [10.5, 11.0, 11.3], "BEEF-vdW": [10.4, 10.9, 11.2], "r²SCAN+rVV10": [11.0, 11.4, 11.6], "range": [0.6, 0.5, 0.4]}}, "top_in_rev-vdW-DF2": {"depth_Å": 0.9, "height_over_the_clean_face's_outermost_atoms_Å": -1.07, "nearest_neighbours_Å": {"Ni": [1.89, 1.89], "Al": [1.91, 1.91, 2.17, 2.18]}, "bader_charge_e": -2.1, "largest_move_of_a_film_atom_Å": 0.43, "strain_energy_of_the_film_without_its_guests_on_the_structures_mesh_eV": 0.9, "wavenumbers_cm-1": "433 616", "it_and_its_neighbours_Å": "N 0.00 0.00 -1.07; Ni 1.29 1.29 -1.55; Ni -1.29 -1.29 -1.55; Al -1.02 1.02 0.17; Al 1.02 -1.02 0.17; Al -1.00 1.00 -2.73; Al 1.00 -1.00 -2.73"}, "minima_on_its_two_sides_in_rev-vdW-DF2": {"outer": {"is": "on the face", "depth_Å": -0.43, "eV_against_the_top_on_the_structures_mesh": -0.89}, "inner": {"is": "shallow", "depth_Å": 1.21, "eV_against_the_top_on_the_structures_mesh": -0.21}}}, "from the shallow state to the deep state": {"route": "PET-MAD's route has 2 saddles, of which DFT tried the highest 2.", "inward": {"barrier_eV": {"rev-vdW-DF2": 1.02, "RPBE": 0.94, "BEEF-vdW": 0.98, "r²SCAN+rVV10": 1.04, "range": "0.10 eV, 10% of their mean size"}, "rev-vdW-DF2_zero_point_change_to_the_top_eV": -0.02, "rev-vdW-DF2_prefactor_at_300_°C_per_s": "7.2e+12", "log10_rate_constant_per_s": {"rev-vdW-DF2": [2.1, 4.0, 5.4], "RPBE": [3.0, 4.8, 6.0], "BEEF-vdW": [2.5, 4.3, 5.6], "r²SCAN+rVV10": [1.9, 3.9, 5.2], "range": [1.1, 0.9, 0.8]}}, "outward": {"barrier_eV": {"rev-vdW-DF2": 0.38, "RPBE": 0.31, "BEEF-vdW": 0.32, "r²SCAN+rVV10": 0.45, "range": "0.14 eV, 38% of their mean size"}, "rev-vdW-DF2_zero_point_change_to_the_top_eV": -0.01, "rev-vdW-DF2_prefactor_at_300_°C_per_s": "6.7e+12", "log10_rate_constant_per_s": {"rev-vdW-DF2": [8.9, 9.6, 10.1], "RPBE": [9.7, 10.3, 10.7], "BEEF-vdW": [9.5, 10.1, 10.6], "r²SCAN+rVV10": [8.2, 9.0, 9.6], "range": [1.5, 1.3, 1.1]}}, "top_in_rev-vdW-DF2": {"depth_Å": 3.15, "height_over_the_clean_face's_outermost_atoms_Å": -3.44, "nearest_neighbours_Å": {"Al": [1.82, 1.82], "Ni": [1.88, 1.95]}, "bader_charge_e": -1.78, "largest_move_of_a_film_atom_Å": 0.47, "strain_energy_of_the_film_without_its_guests_on_the_structures_mesh_eV": 1.16, "wavenumbers_cm-1": "551 737", "it_and_its_neighbours_Å": "N 0.00 0.00 -3.44; Al 1.04 1.31 -2.73; Al -1.31 -1.04 -2.73; Ni 1.18 -1.18 -4.30; Ni -1.23 1.23 -4.32"}, "minima_on_its_two_sides_in_rev-vdW-DF2": {"outer": {"is": "deep", "depth_Å": 2.59, "eV_against_the_top_on_the_structures_mesh": -0.15}, "inner": {"is": "deep", "depth_Å": 3.76, "eV_against_the_top_on_the_structures_mesh": -0.4}}}}, "doubts": ["Some of these results are doubtful; see the notes after them."], "notes_on_the_results": {"doubts": ["The clean slab may be a magnet, as its test with spin gave no usable energy.", "The top before the deep state may be a magnet, as its test with spin gave no usable energy."]}, "run_times": ["rev-vdW-DF2 single points on a crystal at several volumes in VASP (2 atoms): 381 s on 16 vCPUs (AMD EPYC).", "RPBE single points on a crystal at several volumes in VASP (2 atoms): 28 s on 16 vCPUs (AMD EPYC).", "BEEF-vdW single points on a crystal at several volumes in VASP (2 atoms): 385 s on 16 vCPUs (AMD EPYC).", "r²SCAN+rVV10 single points on a crystal at several volumes in VASP (2 atoms): 86 s on 16 vCPUs (AMD EPYC).", "a search with the learned potential PET-MAD, 6 runs (72 to 73 atoms): 23 to 734 s each on 16 vCPUs (AMD EPYC, Intel Xeon).", "rev-vdW-DF2 relaxation of a slab in VASP, with the learned potential PET-MAD choosing the steps, 11 runs (72 to 73 atoms): 318 to 1,391 s each on 16 vCPUs (AMD EPYC, Intel Xeon).", "rev-vdW-DF2 single point on a slab in VASP, with Bader's charges by critic2, 6 runs (72 to 73 atoms): 382 to 708 s each on 16 vCPUs (AMD EPYC, Intel Xeon).", "RPBE, BEEF-vdW and r²SCAN+rVV10 single points on a slab in VASP, 6 runs (72 to 73 atoms): 2,103 to 2,773 s each on 16 vCPUs (AMD EPYC, Intel Xeon).", "rev-vdW-DF2 test for spin in VASP (72 atoms): 5,121 s on 16 vCPUs (AMD EPYC).", "rev-vdW-DF2 test for spin, force constants of a guest, and single point without it in VASP, 5 runs (73 atoms): 2,506 to 8,396 s each on 16 vCPUs (AMD EPYC, Intel Xeon).", "rev-vdW-DF2 search for a saddle in VASP, with the learned potential PET-MAD choosing the steps, 4 runs (73 atoms): 769 to 1,176 s each on 16 vCPUs (AMD EPYC, Intel Xeon).", "rev-vdW-DF2 relaxations from a saddle's two sides in VASP, with the learned potential PET-MAD choosing the steps, 2 runs (73 atoms): 2,058 to 2,279 s each on 16 vCPUs (Intel Xeon).", "rev-vdW-DF2 relaxation of a molecule, and its single points in four functionals, in VASP, 2 runs (2 to 4 atoms): 132 to 197 s each on 16 vCPUs (AMD EPYC, Intel Xeon)."]}